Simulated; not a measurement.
{"property": "how strain changes a hop's barrier", "host": "germanium", "formula": "Ge", "defect": "an interstitial O", "symbol": "O_i", "method": "Plane-wave PAW DFT in our DFT code, in a supercell of 256 sites with one k-point away from Γ, Gaussian smearing of 0.01 eV and no symmetry, at 0 K and without vibrations, dispersion or spin–orbit coupling. The starts are the lowest form and the highest saddle of the lowest path for long-range travel that a search with elastic bands had found in r²SCAN, without strain and with an older build. r²SCAN relaxed the atoms to 0.005 eV/Å without strain, and to 0.01 at each strain of the series. The saddle, to twice those forces, came from a minimum-mode search that tested its curvature and order once but not its ends, and was mostly followed by relaxations across that mode and our own Newton steps along it. HSE06, PBEsol and DD-r²SCAN each moved the atoms again, without strain. Each method has its own lattice and elastic constants, and its cutoff's middle is 570 eV in r²SCAN, 510 eV in HSE06, 510 eV in PBEsol and 570 eV in DD-r²SCAN. DD-r²SCAN is a dielectric-dependent global hybrid on r²SCAN, whose 5.8% of exact exchange is the inverse of r²SCAN's optical permittivity. Each relaxed cell was searched for lower electronic states. A strained one starts from the unstrained structure and magnetic order, so another form may come lower under strain. Dipoles come from the stress less the perfect supercell's, averaged over the defect's own symmetry.", "known_error": "This kind missed its check against measurements. The main methods missed five measured migration volumes, all small, by 93% of their mean size on average. Only one was in a host with a gap, germanium, where r²SCAN has the right sign but over twice the size. No saddle's anisotropy was checked. A migration volume can depend on the supercell's size, mostly in oxides and Ge. In r²SCAN a larger supercell changed 13 of 77 migration volumes by over 10% and 0.5 Å³, with a median of 19% among those. Ten of them were among the 32 in oxides, and two among the five in Ge.", "definitions": "Strain and stress are positive in tension. The conventional cell's a lies along x and its b in the plane of x and y, and tensors are listed as xx, yy, zz, yz, xz and xy. The elastic dipole is minus the formation energy's slope in the strain, with the atoms' chemical potentials fixed. The relaxation volume is that energy's slope in the pressure, where 1 Å³ is 6.24 meV/GPa. It's the crystal's change of volume at a fixed number of sites. An atom's listed neighbours are only its nearest, and may leave out bonds that are over about a tenth longer. Germanium's gap and conduction edge are taken at L, as in the real crystal, though a method can put Γ lower. The barrier is the saddle's energy over the lowest form's, which needn't lie beside it, and leaves out the defect's formation. The migration dipole is the saddle's less the mean over the lowest form's orientations, and a positive migration volume means that pressure raises the barrier. Under biaxial strain the crystal is a film on the named plane with a free face, and under uniaxial stress a bar along the named direction with free sides, both by linear elasticity. Slopes are for the printed orientation under each equivalent plane or direction. The series takes at each sign the one that lowers the energy most, as if the defect could turn, and does so for the form and the saddle separately, so it gives the easiest copy of this hop, which needn't be enough for long-range travel. The barrier's slopes hold only while a strain splits the lowest form's orientations by less than kT.", "notes": ["In this host relaxation volumes, and the slopes that follow from them, depend on the supercell's size. In r²SCAN a larger supercell changed 9 of 13 tested states' relaxation volumes in this host by 12 to 36%.", "This charge needn't be the stable one at a given Fermi level.", "PBEsol has no value for the saddle, since its spin was shared out differently.", "In r²SCAN the search for lower electronic states lowered the saddle by 0.03 eV, and the values are for that lower state.", "The series has no value for the saddle at any strain, since its run didn't finish."], "host_crystal": {"space_group": "Fd-3m", "a_b_c_Å": {"r²SCAN": [5.676, 5.676, 5.676], "HSE06": [5.686, 5.686, 5.686], "PBEsol": [5.676, 5.676, 5.676], "DD-r²SCAN": [5.667, 5.667, 5.667]}, "volume_per_atom_Å3": {"r²SCAN": 22.86, "HSE06": 22.98, "PBEsol": 22.85, "DD-r²SCAN": 22.75}, "bulk_modulus_GPa": {"r²SCAN": 72, "HSE06": 72, "PBEsol": 68, "DD-r²SCAN": 74}, "elastic_constants_in_r²SCAN_GPa": {"C11": 127, "C12": 44, "C44": 68}, "band_gap_eV": {"r²SCAN": 0.43, "HSE06": 0.74, "PBEsol": 0.09, "DD-r²SCAN": 0.67}, "gap_under_pressure_meV_per_GPa": {"r²SCAN": 46.5, "HSE06": 51.2, "PBEsol": 44.2, "DD-r²SCAN": 48.4}}, "lowest_form": {"charge": 0, "net_spin_μB": 0, "structure_in_r²SCAN": {"point_group_within_0.04_Å": "2", "in_words": "One O lies between the sites, with 2 Ge at 1.77 Å. The host's other largest moves are Ge by 0.45 Å and Ge by 0.45 Å.", "nearest_atoms_Å": ["O 0.00 0.00 0.00", "Ge 0.55 0.98 1.37", "Ge -1.38 -0.96 -0.56"]}, "Bader_charges_and_volumes_in_r²SCAN": "O -1.30 e and 15.7 Å³", "elastic_dipole_eV": {"r²SCAN": [6.1, 6.4, 6.1, 3.7, 3.6, 3.7], "HSE06": [6.2, 6.5, 6.2, 3.8, 3.7, 3.8], "PBEsol": [5.5, 5.8, 5.5, 3.2, 3.2, 3.2], "DD-r²SCAN": [6.2, 6.5, 6.2, 3.8, 3.7, 3.8]}, "relaxation_volume_Å3": {"r²SCAN": 13.8, "HSE06": 14.0, "PBEsol": 13.2, "DD-r²SCAN": 13.7}}, "saddle": {"charge": 0, "net_spin_μB": 0, "structure_in_r²SCAN": {"point_group_within_0.04_Å": "m", "in_words": "One O lies between the sites, with 2 Ge at 1.87 to 1.88 Å and 1 Ge at 2.13 Å. One Ge has 1 O at 1.87 Å and 2 Ge at 2.42 Å, and lies 0.90 Å from a site of Ge, which in the perfect crystal has 4 neighbours at a mean 2.46 Å. The host's other largest moves are Ge by 0.47 Å and Ge by 0.30 Å. The largest moments, in μB, are -0.16 on Ge and 0.16 on Ge.", "nearest_atoms_Å": ["Ge 0.12 -0.12 0.92", "O -0.12 0.12 -0.92", "Ge 1.12 -1.12 -1.59", "Ge -1.62 1.62 -1.13", "Ge 1.13 1.87 1.84", "Ge -1.87 -1.13 1.84", "Ge 2.28 -2.28 0.32"]}, "Bader_charges_and_volumes_in_r²SCAN": "O -1.28 e and 14.2 Å³; Ge +0.44 e and 20.3 Å³", "elastic_dipole_eV": {"r²SCAN": [2.9, 2.9, 10.4, 3.2, -3.2, 3.9], "HSE06": [2.5, 2.5, 10.1, 3.5, -3.5, 4.3], "DD-r²SCAN": [2.7, 2.7, 10.5, 3.3, -3.3, 4.2]}, "relaxation_volume_Å3": {"r²SCAN": 12.1, "HSE06": 11.1, "DD-r²SCAN": 11.5}}, "hop": {"largest_moves_between_its_ends": "O by (1.4, -0.5, 0.0) Å", "barrier_eV": {"r²SCAN": 2.01, "HSE06": 2.12, "DD-r²SCAN": 2.1}, "migration_dipole_eV": {"r²SCAN": [-3.3, -3.3, 4.2, 3.2, -3.2, 3.9], "HSE06": [-3.8, -3.8, 3.8, 3.5, -3.5, 4.3], "DD-r²SCAN": [-3.7, -3.7, 4.2, 3.3, -3.3, 4.2]}, "migration_volume_Å3": {"r²SCAN": -1.7, "HSE06": -2.8, "DD-r²SCAN": -2.3}, "slopes_of_the_barrier": {"meV_per_%_of_biaxial_strain": {"(0 0 1)": {"r²SCAN": 95, "HSE06": 102, "DD-r²SCAN": 102}, "(0 1 0), (1 0 0)": {"r²SCAN": -32, "HSE06": -26, "DD-r²SCAN": -31}}, "meV_per_%_of_strain_under_uniaxial_stress": {"[1 1 0]": {"r²SCAN": 6, "HSE06": 6, "DD-r²SCAN": 7}, "[1 -1 0]": {"r²SCAN": 87, "HSE06": 94, "DD-r²SCAN": 93}, "[1 0 -1], [0 1 1]": {"r²SCAN": -48, "HSE06": -48, "DD-r²SCAN": -49}, "[1 0 1], [0 1 -1]": {"r²SCAN": 17, "HSE06": 23, "DD-r²SCAN": 19}}}, "classical_rates_with_an_assumed_prefactor_of_1e13_per_s": {"at_400_°C": {"log10_of_hops_per_s": {"r²SCAN": -2.0, "HSE06": -2.9, "DD-r²SCAN": -2.7}, "factor_at_1_GPa_of_pressure": {"r²SCAN": 1.2, "HSE06": 1.4, "DD-r²SCAN": 1.3}, "range_of_the_methods_in_decades": 0.9}}}, "agreement_of_the_methods": "Each of the defect's volumes and slopes has 3 to 4 methods. Of the 8 that aren't close to zero, they agree on every sign, and their range is a median 8% of the largest size. A repeat with r²SCAN in VASP gave no value of the migration volume. Its run didn't finish.", "series_in_r²SCAN": {"hydrostatic_pressure": {"volume_change_%": [-1.5, 0.0, 1.5], "pressure_GPa": [1.12, 0.0, -1.04], "lowest_form": {"change_in_formation_energy_meV": [94, 0, -92], "mean_distance_from_O_to_its_2_nearest_Ge_Å": [1.768, 1.769, 1.77]}, "saddle": {"change_in_formation_energy_meV": [null, 0, null], "mean_distance_from_O_to_its_2_nearest_Ge_Å": [null, 1.875, null]}, "barrier_eV": [null, 2.01, null]}, "biaxial_strain_on_(0 0 1)_unless_another_is_named": {"strain_%": [-2.0, -1.0, 0.0, 1.0, 2.0], "stress_GPa": [-3.03, -1.46, 0.0, 1.35, 2.51], "volume_change_per_unit_strain": 1.3, "lowest_form": {"plane": ["(0 1 0)", "(0 1 0)", null, "(0 0 1)", "(0 0 1)"], "change_in_formation_energy_meV": [152, 77, 0, -83, -165], "mean_distance_from_O_to_its_2_nearest_Ge_Å": [1.769, 1.769, 1.769, 1.77, 1.771]}, "saddle": {"change_in_formation_energy_meV": [null, null, 0, null, null], "mean_distance_from_O_to_its_2_nearest_Ge_Å": [null, null, 1.875, null, null]}, "barrier_eV": [null, null, 2.01, null, null]}, "uniaxial_stress_along_[1 1 0]_unless_another_is_named": {"strain_%": [-1.0, 0.0, 1.0], "stress_GPa": [-1.41, 0.0, 1.33], "volume_change_per_unit_strain": 0.64, "lowest_form": {"direction": ["[1 0 -1]", null, "[1 1 0]"], "change_in_formation_energy_meV": [0, 0, -78], "mean_distance_from_O_to_its_2_nearest_Ge_Å": [1.769, 1.769, 1.769]}, "saddle": {"change_in_formation_energy_meV": [null, 0, null], "mean_distance_from_O_to_its_2_nearest_Ge_Å": [null, 1.875, null]}, "barrier_eV": [null, 2.01, null]}}, "run_times": ["r²SCAN relaxation and search for lower states of the perfect supercell, in our DFT code (256 atoms): 295 s on 32 vCPUs (AMD EPYC).", "r²SCAN relaxation and search for lower states, in our DFT code (257 atoms): 569 s on 32 vCPUs (AMD EPYC).", "r²SCAN relaxations and searches for lower states under strain of the perfect supercell, in our DFT code, 6 runs (256 atoms): 535 to 1,111 s each on 32 vCPUs (AMD EPYC).", "r²SCAN relaxations and searches for lower states under strain, in our DFT code (257 atoms): 3,192 s on 32 vCPUs (AMD EPYC).", "r²SCAN saddle search and search for lower states, in our DFT code (257 atoms): 13,096 s on 32 vCPUs (AMD EPYC).", "r²SCAN saddle searches and searches for lower states under strain, in our DFT code, in which at least one calculation stopped for want of memory (257 atoms): 7,975 s on 32 vCPUs (AMD EPYC).", "HSE06 relaxation and search for lower states of the perfect supercell, in our DFT code (256 atoms): 115 s on one H200.", "HSE06 relaxation and search for lower states, in our DFT code (257 atoms): 143 s on one H100.", "HSE06 saddle search and search for lower states, in our DFT code (257 atoms): 2,914 s on one H100.", "PBEsol relaxation and search for lower states of the perfect supercell, in our DFT code (256 atoms): 196 s on 32 vCPUs (AMD EPYC).", "PBEsol relaxation and search for lower states, in our DFT code (257 atoms): 577 s on 32 vCPUs (AMD EPYC).", "PBEsol saddle search and search for lower states, in our DFT code (257 atoms): 4,491 s on 32 vCPUs (Intel Xeon).", "DD-r²SCAN relaxation and search for lower states of the perfect supercell, in our DFT code (256 atoms): 132 s on one H200.", "DD-r²SCAN relaxation and search for lower states, in our DFT code (257 atoms): 167 s on one H100.", "DD-r²SCAN saddle search and search for lower states, in our DFT code (257 atoms): 3,721 s on one H100."]}